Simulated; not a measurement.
{"formula": "Mg5Pd2In5", "space_group": "C2/m", "property": "plasma frequency and Fermi velocity", "method": {"name": "r²SCAN", "program": "The DFT code and BoltzTraP2 26.3.1", "known_error": "In our tests on 28 metals, its plasma frequencies missed the measured ones by 13% in the median and were mostly too high, most of all in the magnets Fe and FeSn, at 1.7 and 2.6 times the measured."}, "notes": ["BoltzTraP2 interpolated the bands from 4437 irreducible k-points. The sums over the Fermi surface are at 300 K, without spin–orbit coupling. The plasma frequency is Drude's, unscreened. All electrons are taken to have one mean free path λ, which isn't calculated. Correlations that make electrons heavier are left out."], "structure": {"cell": {"a": 14.16, "b": 4.36, "c": 10.514, "beta": 126.74}, "sites": [["Mg", "2a", 0, 0, 0], ["Mg", "4i", 0.1457, 0, 0.8743], ["Mg", "4i", 0.1628, 0, 0.5024], ["Pd", "4i", 0.3667, 0, 0.9519], ["In", "2d", 0, 0.5, 0.5], ["In", "4i", 0.2539, 0, 0.2376], ["In", "4i", 0.4343, 0, 0.7432]], "relaxed_in": "r²SCAN", "starting_structure": "a calculated one from the Alexandria database"}, "values": {"plasma_frequency_eV": 5.85, "rms_fermi_velocity_1e5_m_per_s": 9.09, "resistivity_times_mean_free_path_1e-16_ohm_m2": 13.8, "lowest_plasma_frequency_eV": 4.59, "highest_plasma_frequency_eV": 6.5, "resistivity_times_mean_free_path_along_best_axis_1e-16_ohm_m2": 11.8, "resistivity_times_mean_free_path_along_worst_axis_1e-16_ohm_m2": 20.9}, "ground_state": {"method": "r²SCAN", "program": "dft", "energy_above_hull_meV_per_atom": 58, "magnetic_order": "none"}, "notes_on_the_results": {"notes": ["The plasma frequency is 6.50 eV along b, 6.26 at 17° from c and 4.59 at 17° from the normal to the bc plane, with a root mean square of 5.85. On their own k-mesh, these sums have 0.34 states per eV and atom at the Fermi level.", "The resistivity times λ is 20.9 × 10⁻¹⁶ Ω m² at 16° from a and 11.8 across that direction, with a harmonic mean of 13.8."]}, "run_times": {"this_property": ["r²SCAN single point with band energies, 12 runs (12 atoms, 180 k-points): from 13 s (bands at 88 k-points) to 53 s (bands at 1,479 k-points) on 16 vCPUs (AMD EPYC), summing to 6.2 min.", "BoltzTraP2, band interpolation and Boltzmann transport, 4 runs (12 atoms, 8 bands): from 10 s (88 irreducible k-points) to 32 s (1,675 irreducible k-points) on 4 vCPUs (AMD EPYC), summing to 75 s.", "BoltzTraP2, band interpolation and Boltzmann transport (12 atoms, 8 bands, 4,437 irreducible k-points): 49 s on 32 vCPUs (AMD EPYC).", "Together these used 2.2 vCPU-hours."]}}